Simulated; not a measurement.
{"material": "Sn(100) on Al-ended AlB₂(10−14) (aluminium diboride structure)", "family": "metal films on borides", "design": {"metal": "Sn(100)", "substrate": "AlB2(10-14):Al"}, "interface": "Sn(100) on Al-ended AlB₂(10−14) (aluminium diboride structure)", "metal_structure": "β-tin", "model": "A clean film on a clean face, at 0 K. It is strained to a common cell with at least six of its atoms to a layer, and never to a smaller one or a multiple of that, even where the two lattices match, so it usually meets the face at many different sites. The work of adhesion is the work to part them, or twice the metal's surface energy if that is less. The contact angle follows from it by the Young–Dupré equation.", "method": "r²SCAN+rVV10 with PAW at 450 eV, in the DFT code. The learned potential PET-MAD searched for the face's reconstruction and the film's placing, and DFT relaxed the lowest that it found, with the ceramic's lower half held and the film's outer layers rigid. There is no dipole correction. Each material's crystal and surface energy, and an insulator's band edges, were calculated once beforehand, and aren't among this design's timed runs.", "check_against_measurements": {"summary": "The work of adhesion was compared with published wetting, mostly read at second hand (Samsonov 1973, Passerone 2006 and 2007, and others). Nearly all is of liquid drops, whose works were divided by 0.78, the median ratio of the liquids' measured tensions to the calculated surface energies. On 18 pairs, changes were 1.21 J/m² off, against 1.36 for predicting none. All 18 were calculated to wet fully, though 13 were measured at over 90°, perhaps on oxidised faces. Each value is then twice the metal's surface energy, whatever the substrate. With one disputed pair, Cu on TiB₂, the method is no better than predicting no change. The height is unchecked. Those pairs are all on TiB₂, ZrB₂ and HfB₂, so the other borides are unchecked, as are films of Sb, Bi and compounds.", "properties": {"work of adhesion": {"bar": "missed, with an error in a change of 1.21 J/m² where at most 0.45 was allowed, and 55% of signs right where 80% were needed", "least_change_taken_as_resolved": "1.3 J/m²"}}}, "known_limit": "The work to part is the strained film's, while the metal's surface energy is the unstrained one. The contact angle, the cap on the work of adhesion and any interface energy therefore mix the two, and may be biased where the strain changes the film's area by over 5%, as it does in this cell. The size of that bias wasn't calculated.", "warnings": ["This face's ending names its highest atoms, or an ionic crystal's highest cation, which needn't make up its whole outer plane."], "work_of_adhesion_J_per_m2": 1.19, "work_to_part_J_per_m2": 1.25, "work_to_part_before_sides_relax_J_per_m2": 1.55, "work_to_part_by_PET_MAD_J_per_m2": 1.09, "given_back_as_sides_relax_J_per_m2": {"film": 0.19, "ceramic": 0.11}, "contact_angle_degrees": 0, "metal_surface_energy_J_per_m2": 0.59, "ceramic_surface_energy_mean_of_both_faces_J_per_m2": 1.82, "first_layer_above_highest_ceramic_atom_angstrom": 2.01, "first_layer_to_nearest_ceramic_atom": {"Sn–B": {"least_angstrom": 2.39, "mean_angstrom": 3.34, "film_atoms": 10, "film_atoms_near_the_least": 4, "near_means_within_angstrom": 0.35}, "Sn–Al": {"least_angstrom": 2.67, "mean_angstrom": 3.11, "film_atoms": 10, "film_atoms_near_the_least": 6, "near_means_within_angstrom": 0.35}}, "in_the_top_angstrom_of_a_cell_of_the_bare_face": "2 Al and 2 B", "area_angstrom2": 97.6, "film_principal_strains": [0.0426, 0.0116], "angle_as_laid_between_film_shortest_in_plane_bond_and_face_shortest_repeat_degrees": 31.2, "k_mesh": [3, 3, 1], "crystals": ["AlB₂ is indexed in P6/mmm, with a = 2.994 Å, c = 3.259 Å, as DFT relaxed it. It started from the Materials Project's entry mp-944, which PET-MAD relaxed first."], "structure_relaxed_by_PET_MAD": {"cell_angstrom": [[4.333, -7.866, 0.0], [10.965, 2.622, 0.0], [0.0, 0.0, 29.814]], "elements": ["B", "B", "B", "B", "B", "B", "Al", "Al", "Al", "B", "B", "B", "B", "B", "B", "Al", "Al", "Al", "B", "B", "B", "B", "B", "B", "Al", "Al", "Al", "B", "B", "B", "B", "B", "B", "Al", "Al", "Al", "B", "B", "B", "B", "B", "B", "Al", "Al", "Al", "B", "B", "B", "B", "B", "B", "Al", "Al", "Al", "B", "B", "B", "B", "B", "B", "Al", "Al", "Al", "B", "B", "B", "B", "B", "B", "Al", "Al", "Al", "B", "B", "B", "B", "B", "B", "Al", "Al", "Al", "B", "B", "B", "B", "B", "B", "Al", "Al", "Al", "B", "B", "B", "B", "B", "B", "Al", "Al", "Al", "Sn", "Sn", "Sn", "Sn", "Sn", "Sn", "Sn", "Sn", "Sn", "Sn", "Sn", "Sn", "Sn", "Sn", "Sn", "Sn", "Sn", "Sn", "Sn", "Sn", "Sn", "Sn", "Sn", "Sn", "Sn", "Sn", "Sn", "Sn", "Sn", "Sn", "Sn", "Sn", "Sn", "Sn", "Sn", "Sn", "Sn", "Sn", "Sn", "Sn"], "positions_angstrom": [[11.996, -3.642, 5.5], [10.552, -1.02, 5.5], [9.107, 1.602, 5.5], [11.933, -1.969, 5.593], [10.489, 0.654, 5.593], [13.378, -4.591, 5.593], [8.594, -5.518, 5.824], [7.15, -2.896, 5.824], [5.706, -0.274, 5.824], [3.915, -6.386, 6.111], [2.47, -3.764, 6.111], [1.026, -1.142, 6.111], [5.321, -7.32, 6.35], [3.877, -4.698, 6.35], [2.433, -2.076, 6.35], [10.059, -3.001, 6.282], [8.615, -0.379, 6.282], [11.503, -5.623, 6.282], [6.802, -6.506, 6.819], [5.358, -3.884, 6.819], [3.913, -1.261, 6.819], [6.782, -4.808, 7.11], [5.338, -2.186, 7.11], [3.894, 0.436, 7.11], [13.049, -3.064, 7.319], [11.605, -0.442, 7.319], [10.161, 2.18, 7.319], [8.248, -4.002, 7.637], [6.804, -1.379, 7.637], [5.36, 1.243, 7.637], [9.684, -4.919, 7.9], [8.24, -2.297, 7.9], [6.796, 0.325, 7.9], [4.964, -5.809, 8.029], [3.52, -3.187, 8.029], [2.075, -0.565, 8.029], [11.133, -4.122, 8.394], [9.688, -1.499, 8.394], [8.244, 1.123, 8.394], [11.116, -2.422, 8.673], [9.672, 0.2, 8.673], [12.56, -5.044, 8.673], [7.81, -5.951, 8.899], [6.365, -3.329, 8.899], [4.921, -0.707, 8.899], [12.57, -1.62, 9.158], [11.126, 1.002, 9.158], [14.014, -4.242, 9.158], [4.493, -7.778, 9.417], [3.049, -5.156, 9.417], [1.605, -2.534, 9.417], [9.247, -3.447, 9.681], [7.804, -0.828, 9.684], [10.691, -6.072, 9.681], [5.932, -6.988, 9.924], [4.49, -4.365, 9.93], [3.046, -1.743, 9.923], [5.932, -5.282, 10.163], [4.488, -2.657, 10.169], [3.043, -0.037, 10.15], [12.128, -3.569, 10.452], [10.674, -0.951, 10.466], [9.236, 1.666, 10.46], [7.362, -4.495, 10.709], [5.919, -1.866, 10.714], [4.469, 0.749, 10.7], [8.788, -5.417, 10.998], [7.339, -2.798, 11.052], [5.895, -0.172, 11.015], [4.04, -6.327, 11.24], [2.588, -3.7, 11.233], [1.129, -1.09, 11.242], [10.235, -4.618, 11.542], [8.812, -1.985, 11.48], [7.351, 0.628, 11.529], [10.246, -2.897, 11.777], [8.802, -0.29, 11.797], [11.691, -5.525, 11.75], [6.916, -6.481, 12.064], [5.43, -3.843, 12.03], [4.004, -1.177, 12.08], [11.717, -2.094, 12.235], [10.265, 0.521, 12.256], [13.161, -4.713, 12.23], [13.169, -3.002, 12.47], [11.719, -0.389, 12.507], [10.267, 2.235, 12.506], [8.385, -3.925, 12.779], [6.956, -1.309, 12.792], [9.749, -6.57, 12.762], [5.082, -7.455, 13.002], [3.66, -4.823, 12.987], [2.202, -2.214, 12.989], [5.089, -5.762, 13.191], [3.622, -3.12, 13.179], [2.177, -0.518, 13.128], [11.432, -3.975, 13.465], [10.01, -1.329, 13.623], [8.494, 1.308, 13.505], [7.065, -5.563, 14.854], [5.859, 1.297, 15.48], [8.807, 0.189, 15.951], [11.96, -0.874, 15.818], [3.964, -4.617, 15.382], [2.01, -0.647, 15.505], [5.047, -1.731, 14.846], [8.001, -2.707, 15.336], [11.065, -3.737, 16.095], [14.378, -4.939, 15.81], [0.337, -0.129, 18.569], [3.342, -1.096, 18.417], [6.257, -2.138, 18.5], [9.16, -3.13, 18.438], [12.696, -4.33, 18.533], [5.813, -5.168, 18.562], [8.81, -6.17, 18.476], [7.44, 0.66, 18.645], [10.66, -0.472, 18.575], [2.741, -4.089, 18.564], [6.884, -5.54, 21.38], [5.611, 1.277, 21.38], [8.671, 0.228, 21.38], [11.73, -0.821, 21.38], [3.824, -4.492, 21.38], [2.423, -0.821, 21.38], [5.483, -1.87, 21.38], [8.542, -2.918, 21.38], [11.602, -3.967, 21.38], [14.662, -5.016, 21.38], [0.128, -0.034, 24.314], [3.188, -1.083, 24.314], [6.248, -2.132, 24.314], [9.307, -3.181, 24.314], [12.367, -4.229, 24.314], [6.119, -5.278, 24.314], [9.179, -6.327, 24.314], [7.906, 0.49, 24.314], [10.965, -0.559, 24.314], [3.06, -4.23, 24.314]]}, "structure_relaxed_by_DFT": {"cell_angstrom": [[4.333, -7.866, 0.0], [10.965, 2.622, 0.0], [0.0, 0.0, 29.814]], "elements": ["B", "B", "B", "B", "B", "B", "Al", "Al", "Al", "B", "B", "B", "B", "B", "B", "Al", "Al", "Al", "B", "B", "B", "B", "B", "B", "Al", "Al", "Al", "B", "B", "B", "B", "B", "B", "Al", "Al", "Al", "B", "B", "B", "B", "B", "B", "Al", "Al", "Al", "B", "B", "B", "B", "B", "B", "Al", "Al", "Al", "B", "B", "B", "B", "B", "B", "Al", "Al", "Al", "B", "B", "B", "B", "B", "B", "Al", "Al", "Al", "B", "B", "B", "B", "B", "B", "Al", "Al", "Al", "B", "B", "B", "B", "B", "B", "Al", "Al", "Al", "B", "B", "B", "B", "B", "B", "Al", "Al", "Al", "Sn", "Sn", "Sn", "Sn", "Sn", "Sn", "Sn", "Sn", "Sn", "Sn", "Sn", "Sn", "Sn", "Sn", "Sn", "Sn", "Sn", "Sn", "Sn", "Sn", "Sn", "Sn", "Sn", "Sn", "Sn", "Sn", "Sn", "Sn", "Sn", "Sn", "Sn", "Sn", "Sn", "Sn", "Sn", "Sn", "Sn", "Sn", "Sn", "Sn"], "positions_angstrom": [[11.996, -3.642, 5.5], [10.552, -1.02, 5.5], [9.107, 1.602, 5.5], [11.933, -1.969, 5.593], [10.489, 0.654, 5.593], [13.378, -4.591, 5.593], [8.594, -5.518, 5.824], [7.15, -2.896, 5.824], [5.706, -0.274, 5.824], [3.915, -6.386, 6.111], [2.47, -3.764, 6.111], [1.026, -1.142, 6.111], [5.321, -7.32, 6.35], [3.877, -4.698, 6.35], [2.433, -2.076, 6.35], [10.059, -3.001, 6.282], [8.615, -0.379, 6.282], [11.503, -5.623, 6.282], [6.802, -6.506, 6.819], [5.358, -3.884, 6.819], [3.913, -1.261, 6.819], [6.782, -4.808, 7.11], [5.338, -2.186, 7.11], [3.894, 0.436, 7.11], [13.049, -3.064, 7.319], [11.605, -0.442, 7.319], [10.161, 2.18, 7.319], [8.248, -4.002, 7.637], [6.804, -1.379, 7.637], [5.36, 1.243, 7.637], [9.684, -4.919, 7.9], [8.24, -2.297, 7.9], [6.796, 0.325, 7.9], [4.964, -5.809, 8.029], [3.52, -3.187, 8.029], [2.075, -0.565, 8.029], [11.133, -4.122, 8.394], [9.688, -1.499, 8.394], [8.244, 1.123, 8.394], [11.116, -2.422, 8.673], [9.672, 0.2, 8.673], [12.56, -5.044, 8.673], [7.81, -5.951, 8.899], [6.365, -3.329, 8.899], [4.921, -0.707, 8.899], [12.57, -1.62, 9.158], [11.126, 1.002, 9.158], [14.014, -4.242, 9.158], [4.493, -7.778, 9.417], [3.049, -5.156, 9.417], [1.605, -2.534, 9.417], [9.264, -3.441, 9.66], [7.814, -0.822, 9.676], [10.708, -6.065, 9.661], [5.94, -6.98, 9.928], [4.49, -4.36, 9.946], [3.05, -1.737, 9.927], [5.94, -5.273, 10.182], [4.489, -2.653, 10.194], [3.05, -0.029, 10.173], [12.147, -3.56, 10.427], [10.694, -0.942, 10.444], [9.259, 1.677, 10.431], [7.376, -4.478, 10.693], [5.922, -1.86, 10.733], [4.489, 0.763, 10.703], [8.796, -5.407, 11.009], [7.35, -2.781, 11.042], [5.906, -0.165, 11.033], [4.062, -6.316, 11.252], [2.602, -3.697, 11.241], [1.148, -1.083, 11.24], [10.254, -4.602, 11.503], [8.811, -1.978, 11.505], [7.371, 0.64, 11.498], [10.249, -2.892, 11.765], [8.812, -0.271, 11.748], [11.694, -5.517, 11.75], [6.948, -6.446, 12.132], [5.494, -3.83, 12.12], [4.042, -1.167, 12.13], [11.722, -2.083, 12.227], [10.277, 0.536, 12.235], [13.173, -4.699, 12.206], [13.173, -2.995, 12.45], [11.722, -0.384, 12.47], [10.282, 2.255, 12.474], [8.38, -3.93, 12.767], [6.948, -1.25, 12.916], [9.812, -6.537, 12.812], [5.107, -7.439, 12.963], [3.673, -4.827, 13.0], [2.213, -2.212, 12.956], [5.13, -5.751, 13.207], [3.63, -3.12, 13.191], [2.201, -0.508, 13.115], [11.469, -3.946, 13.468], [9.936, -1.322, 13.566], [8.534, 1.32, 13.475], [6.267, -5.576, 15.472], [5.008, 1.166, 15.548], [8.032, 0.095, 15.815], [11.512, -0.859, 15.778], [3.259, -4.739, 15.388], [1.786, -0.763, 15.459], [4.923, -1.974, 15.079], [7.844, -2.99, 15.34], [10.77, -4.116, 16.038], [14.129, -5.133, 15.808], [-0.059, -0.231, 18.566], [2.921, -1.139, 18.371], [5.812, -2.216, 18.402], [8.757, -3.164, 18.408], [12.34, -4.396, 18.523], [5.475, -5.269, 18.456], [8.492, -6.233, 18.503], [7.085, 0.555, 18.682], [10.374, -0.601, 18.479], [2.454, -4.169, 18.581], [6.544, -5.61, 21.38], [5.271, 1.207, 21.38], [8.33, 0.158, 21.38], [11.39, -0.89, 21.38], [3.484, -4.561, 21.38], [2.083, -0.89, 21.38], [5.142, -1.939, 21.38], [8.202, -2.988, 21.38], [11.262, -4.037, 21.38], [14.321, -5.086, 21.38], [-0.212, -0.104, 24.314], [2.848, -1.153, 24.314], [5.907, -2.202, 24.314], [8.967, -3.25, 24.314], [12.027, -4.299, 24.314], [5.779, -5.348, 24.314], [8.839, -6.397, 24.314], [7.566, 0.42, 24.314], [10.625, -0.628, 24.314], [2.719, -4.299, 24.314]]}, "work_of_adhesion_is_capped": "The calculated work to part is larger than the metal's own work of cohesion, so the work of adhesion is the latter. The work to part is the interface's, and a margin of under about 0.1 J/m² doesn't settle which would break first.", "run_times": ["search of a film's placings with PET-MAD (139 atoms): 98 s on 16 vCPUs (AMD EPYC).", "r²SCAN+rVV10 relaxation of a slab, 5 runs (40 to 139 atoms): 42 to 1,160 s each on 16 vCPUs (AMD EPYC, Intel Xeon)."]}